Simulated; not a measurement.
{"formula": "Bi2Ge3O9", "space_group": "P6_3/m", "property": "relaxed structure and ground state", "method": {"name": "rev-vdW-DF2", "program": "VASP 6.6.1", "in_general": "The crystal is relaxed with density functional theory in VASP, a plane-wave PAW code, using rev-vdW-DF2, a nonlocal van der Waals functional, with spin. DFT starts from a learned potential's guess (PET-MAD or PET-OMat) where that lies near the starting structure, and from the starting structure too where the guess goes far. A few collinear magnetic orders are tried wherever a moment survives, and the relaxation keeps the starting symmetry unless such an order lowers it. All this is at 0 K, for perfectly ordered crystals, without zero-point energy, spin–orbit coupling or a Hubbard U. VASP gives the energies, forces and stresses, and our own optimiser moves the atoms and the cell, with the stress corrected for the finite cutoff.", "caveats": ["Spin–orbit coupling, which is left out, may narrow this gap. In our tests on 266 insulators with bismuth, pooled over methods from PBE and r²SCAN to hybrids and G₀W₀, it took 0.45 eV off the gap in the median, and up to 1.7."]}, "values": {"volume_Å3_per_atom": 15.14, "density_g_per_cm3": 6.11, "formation_energy_eV_per_atom": -1.605, "band_gap_eV": 2.95, "least_direct_gap_eV": 2.95, "magnetic_order": "none"}, "structure": {"cell": {"a": 6.999, "c": 9.994}, "sites": [["Bi", "4f", "1/3", "2/3", 0.029], ["Ge", "6h", 0.2929, 0.0743, 0.25], ["O", "6h", 0.0667, 0.7953, 0.25], ["O", "12i", 0.0736, 0.6462, 0.6024]], "relaxed_in": "rev-vdW-DF2", "starting_structure": "a measured one from the Crystallography Open Database", "before_relaxation": {"space_group": "P6_3/m", "cell": {"a": 7.006, "c": 9.786}, "sites": [["Bi", "4f", "1/3", "2/3", 0.0264], ["Ge", "6h", 0.2917, 0.0778, 0.25], ["O", "6h", 0.07, 0.803, 0.25], ["O", "12i", 0.082, 0.651, 0.605]]}}, "measured": ["Measured at an unlisted temperature: a = 7.006 Å and c = 9.786 Å (Zeitschrift für Kristallographie, 1979; COD 9008278). The relaxed volume is 1.9% larger. In the measured cell, the relaxed fractional coordinates put every atom within 0.06 Å of its measured place."], "notes_on_the_results": {"notes": ["Relaxed Bi₂Ge₃O₉: space group P6_3/m, 28 atoms in the primitive cell, 15.14 Å³ per atom, 6.11 g/cm³", "Neighbours: Bi has 6 O (3 at 2.19 and 3 at 2.68 Å) [BiO₃ trigonal pyramid]. Ge has 4 O (2 at 1.75, 1 at 1.77 and 1 at 1.80 Å) [GeO₄ tetrahedron, angles 100 to 115°]. O1 has 2 Ge at 1.77 and 1.80 Å (127° apart). O2 has 1 Ge at 1.75 Å and 2 Bi at 2.19 and 2.68 Å. The shortest Ge–Ge distance is 3.20 Å and Bi–Ge 3.63 Å.", "The strongest bonds, judged by their lengths, form a three-dimensional network, which would be layers without the Bi–O bonds of 2.68 Å or more.", "Formation energy: −1.605 eV per atom, from rhombohedral Bi (space group R-3m), Ge (space group Fd-3m) and O₂ molecules.", "Magnetism: no moments survive from a start with parallel spins.", "Band gap (rev-vdW-DF2): 2.95 eV, direct, at Γ. Spin–orbit coupling, which is left out, may narrow this gap. In our tests on 266 insulators with bismuth, pooled over methods from PBE and r²SCAN to hybrids and G₀W₀, it took 0.45 eV off the gap in the median, and up to 1.7."]}, "run_times": {"this_calculation": ["VASP, rev-vdW-DF2 single point (28 atoms, 18 k-points, spin-polarised, light settings): 4.4 min on 32 vCPUs (AMD EPYC).", "The learned potential PET-OMat, finite-difference Hessian to precondition DFT's relaxation, 2 runs (28 atoms): 7 to 12 s each on 4 vCPUs (Intel Xeon).", "VASP, rev-vdW-DF2 relaxation, 2 runs (28 atoms): 7.2 min (18 k-points, 5 steps) and 8.8 min (75 k-points, 3 steps) on 32 vCPUs (AMD EPYC).", "VASP, rev-vdW-DF2 single point with band energies (28 atoms, 48 k-points, bands at 41 k-points): 6.1 min on 32 vCPUs (AMD EPYC).", "Together these used 14 vCPU-hours."]}}